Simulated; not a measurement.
{"formula": "CaLaCrMoO6", "space_group": "Pc", "property": "refractive index and optical absorption", "method": {"name": "r²SCAN+U by independent particles, moved to HSE06's gap, without excitons, local fields, phonons or spin–orbit coupling", "program": "dft", "known_error": "We have no test on magnets, and in our tests on 54 other crystals with direct gaps over 1.2 eV, it missed the refractive index measured below the gap by 3% on average."}, "notes": ["Those differ slightly, which adds to the error of any difference between the runs, and can by itself fail a check.", "In a magnet one shift for all transitions is crude, and those within an ion's own shell, which colour many such crystals, are missing. r²SCAN+U misplaces the f levels of La, so the transitions from or to them are unreliable.", "The onsets share the error of HSE06's gap. In our tests on 44 magnetic insulators of 3d metals, HSE06 missed the measured gap, mostly an edge of absorption, by 0.7 eV on average, and was usually too wide.", "Coordinates of k are in the reciprocal axes of the conventional cell.", "The remaining notes are on the crystal's structure and ground state.", "The gap in r²SCAN+U may be too narrow, but a U on Mo or W can also open a gap in a crystal that is really a metal.", "r²SCAN+U can choose the wrong magnetic order, or give one to a crystal that really has none."], "caution": "Some of these results are doubtful; see the notes after them.", "structure": {"cell": {"a": 5.518, "b": 5.595, "c": 9.573, "beta": 125.93}, "sites": [["Ca", "2a", 0, 0.2031, 0], ["La", "2a", 0.4812, 0.286, 0.5042], ["Cr", "2a", 0.7375, 0.2502, 0.2511], ["Mo", "2a", 0.2393, 0.2497, 0.7524], ["O", "2a", 0.0643, 0.0364, 0.2905], ["O", "2a", 0.402, 0.4585, 0.2086], ["O", "2a", 0.4889, 0.0307, 0.7067], ["O", "2a", 0.5761, 0.2661, 1.0029], ["O", "2a", 0.9111, 0.2274, 0.4996], ["O", "2a", 0.9853, 0.4639, 0.7997]], "relaxed_in": "r²SCAN+U (U = 1 eV on Cr and 2.7 eV on Mo)", "starting_structure": "a calculated one from the Materials Project"}, "values": {"refractive_index_at_long_wavelengths": 2.35, "electronic_permittivity": 5.53, "refractive_index_at_589_nm": 1.9, "refractive_index_at_589_nm_by_polarisation": {"at 24° from c": 1.69, "at 12° from a": 2.0, "along b": 2.02}, "birefringence_at_long_wavelengths": 0.091, "birefringence_at_589_nm": 0.329, "abbe_number": null, "onset_of_direct_absorption_at_1_per_μm_eV": 1.76, "onset_above_band_gap_eV": 0.18, "onset_of_direct_absorption_at_10_per_μm_eV": 1.95, "direct_absorption_at_589_nm_per_μm": 10, "efficiency_of_an_ideal_solar_cell_0.5_μm_thick_by_direct_absorption_percent": 18.1}, "ground_state": {"method": "r²SCAN+U", "program": "dft", "energy_above_hull_meV_per_atom": 19, "magnetic_order": "ferrimagnetic"}, "notes_on_the_results": {"notes": ["Every transition is moved up by 0.26 eV, which makes the least direct gap 1.60 eV, as in HSE06. The band gap in HSE06 is 1.57 eV, and without phonons nothing is absorbed between the two.", "The transition across r²SCAN+U's least direct gap, at a point near k = (0.5, 0.44, −1), is weak: its Kane energy 2|p|²/m is 0.03 eV, as a mean over polarisations. Several states lie at each end, and the Kane energy is summed over those at one end. No transition at that point up to 3.0 eV higher has a mean Kane energy of 1 eV.", "Some polarisation reaches 1 per μm at 1.63 eV, and at 1.81 eV all of them do, a spread of 0.18 eV. The first polarisation lies nearly perpendicular to the ab plane and the last at 5° from a, 87° apart.", "Up to 9 eV, the mean ε₂, smoothed, has peaks of 2.8 at 2.0 eV, 3.7 at 4.6 eV and 5.9 at 6.5 eV.", "Light of 589 nm lies above the direct gap, so the index there is the real part of a complex one, which we haven't tested and which can change fast with the wavelength. The mean index doesn't rise from 656 nm to 486, where it is 2.83 and 2.33, so it has no Abbe number.", "Sunlight (AM1.5G) offers 26.4 mA/cm² above the band gap of 1.57 eV, of which a film 500 nm thick on a mirror, with no reflection at its front, absorbs 15.6. With only the radiative loss of a perfect absorber with that gap, a film's efficiency would be 18.1%.", "HSE06 can hold up moments and open a false gap in a compound of a 4d or 5d metal that is really a metal, as many ruthenates and molybdates are."]}, "run_times": {"this_property": ["HSE06 single point with band energies (20 atoms, 36 k-points, bands at 8 k-points, spin-polarised): 2.5 min on 16 vCPUs (AMD EPYC).", "PBEsol+U single point, 2 runs (20 atoms, 12 k-points, spin-polarised): 28 to 35 s each on 4 vCPUs (AMD EPYC).", "PBEsol+U search for the lowest filling of the orbitals (20 atoms, 12 k-points, spin-polarised, light settings): 2.0 min on 4 vCPUs (AMD EPYC).", "HSE06 single point with band energies (20 atoms, 36 k-points, bands at 8 k-points, spin-polarised): 8.9 min on 16 vCPUs (AMD EPYC).", "r²SCAN+U single point with independent-particle optics, 2 runs (20 atoms, 160 k-points, spin-polarised): 2.4 min (1 k-point for the optics, 80 empty bands) and 21 min (109 empty bands) on 16 vCPUs (AMD EPYC).", "Together these used 9.4 vCPU-hours."]}}